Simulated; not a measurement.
{"formula": "Na3Ba3SbAs2", "space_group": "P-62m", "property": "band gap", "method": {"name": "HSE06, without phonons or spin–orbit coupling, but for the values that name the coupling", "program": "dft", "known_error": "In our tests on 150 semiconductors to which it gave 1 to 4 eV, HSE06 missed the measured gap by 0.3 eV on average, and was up to about 1 eV too narrow in ionic ones."}, "notes": ["The change that spin–orbit coupling makes to the gap is from HSE06 made self-consistent with it.", "In our tests on 16 gaps under 4 eV, HSE06 with the coupling was 0.2 eV narrower than measured on average, and it can be 1 eV narrower in an ionic crystal."], "values": {"band_gap_eV": 1.49, "gap_type": "direct", "valence_top_at": "Γ", "conduction_bottom_at": "Γ", "least_direct_gap_eV": 1.49, "band_gap_with_spin_orbit_eV": 1.42, "least_direct_gap_with_spin_orbit_eV": 1.42}, "structure": {"cell": {"a": 8.175, "c": 4.862}, "sites": [["Na", "3f", 0.2481, 0, 0], ["Ba", "3g", 0.5704, 0, 0.5], ["Sb", "1b", 0, 0, 0.5], ["As", "2c", "1/3", "2/3", 0]], "relaxed_in": "r²SCAN+rVV10", "starting_structure": "a calculated one from the Open Quantum Materials Database"}, "ground_state": {"method": "r²SCAN+rVV10", "program": "dft", "energy_above_hull_meV_per_atom": 1, "band_gap_eV": 1.21, "band_gap_with_spin_orbit_eV": 1.17, "magnetic_order": "none"}, "run_times": {"this_property": ["HSE06 single point with band energies (9 atoms, 96 k-points, bands at 2 k-points): 43 s on 16 vCPUs (Intel Xeon).", "HSE06 single point (9 atoms, 16 k-points): 18 s on 16 vCPUs (Intel Xeon).", "HSE06+SOC single point (9 atoms, 16 k-points): 76 s on 16 vCPUs (Intel Xeon).", "Together these used 37 vCPU-minutes."]}}